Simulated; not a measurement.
{"what": "Modifying a surface, as before an etch: added Cl, on bare Pt(111)", "coverage": "1 Cl atom in the cell, which is 1.2 per nm², or 1/12 for each (1×1) cell of the unreconstructed face", "series": "The coverage changes, through 1, 3, 4, 6, 9 and 12 in the cell.", "method": "Plane-wave PAW DFT in our DFT code, with a smooth cutoff centred on 570 eV, a shifted 4×4 mesh, a dipole correction, and Gaussian smearing of 0.2 eV, extrapolated to zero. Slabs and gases were relaxed in r²SCAN+rVV10. RPBE and rev-vdW-DF2 are single points on the r²SCAN+rVV10 structures and lattice, and of those only rev-vdW-DF2 has dispersion. The cell keeps the untreated lattice, so a modified layer can be strained. Energies have no zero-point, thermal or spin–orbit terms, and none is a barrier. Each slab's energy had a search for lower electronic states, spin-polarised ones included. Each gas is the lowest of a few shapes, in each functional's own lowest spin, which needn't be the measured ground state.", "starting_surface": "Pt₆₀, over 80.1 Å². The slab was cut from the bulk crystal, with 5 atomic layers. The lowest 2 are held at the bulk's places.", "search": "Basin hopping with short anneals, on the learned potentials PET-MAD-XS and PET-MAD-S (1.6), which have no spin, tried 8,201 structures, with the added atoms on the surface, in its bonds and beneath it. The lowest structures with other added elements were also tried here, first on a learned potential. The surface's own atoms could move, but none was added or lost. A structure didn't count if a molecule had come off, if two like added atoms had bonded, if one lay among the held atoms, or if it stood over 6 Å above the starting top. DFT calculated 3 of them and relaxed 3, with PET-MAD-S choosing the optimiser's steps. The lowest in this cell needn't be the real surface's form, nor one that it can reach.", "known_errors": "This kind's check against measurements passed for structures, and missed for energies and levels. In r²SCAN+rVV10, 25 bond lengths of adatoms on metals, Si and Ge were off by a mean 1.3% (0.03 Å), and the commonest site was right in all 30 layers, though for I on Ni(100) the lowest structure was a rebuilt one, and not the measured overlayer. It overbound H, O, Cl and I on metals by a mean 12% of the bond to the free atom (0.41 eV in 14 cases, against a mark of 8%), and by 28% in the four with a halogen. On those 14, rev-vdW-DF2 erred by 12% and RPBE by 5%. They take the lowest calculated coverage, which can be below the measured one. In r²SCAN+rVV10, eight changes of a work function, ionisation energy or electron affinity were off by a mean 38% (0.51 eV, against a mark of 25%), and 11 of 12 measured signs were right. The largest error was 87% (2.6 eV), for O on diamond, where the search found a rebuilt layer that the real surface needn't have. Against nine measured enthalpies of reactions among main-group gases, the bare electronic energies were off by a mean 2% (0.16 eV) in r²SCAN+rVV10, 8% in RPBE, 5% in rev-vdW-DF2 and 2% in HSE06. Against four of tungsten's fluorides, which also lack spin–orbit coupling, r²SCAN+rVV10 overbound by a mean 7% (0.9 eV). Removal energies haven't been checked against measurements, and aren't etch rates. They can jump by several eV between coverages, with how well the hole heals. Of about 1,600 whose remaining atoms another calculation also reached, a fifth were over 10% lower with the rest in its lowest known form. RPBE's removal energies can be far below the others'. In one test each on Si, TiN and HfO₂, relaxing the slabs in RPBE at its own volume raised them by 1, 5 and 19% (up to 0.65 eV), which closed under a fifth of that difference. A second search, twice as hard and from another seed, ended over 0.05 eV a cell above or below the first in 3 of 78 plain overlayers, and in 33 of 76 rebuilt layers. Those 33 differed by a median 3% of the mean reaction energy (0.04 eV), and four by over 10%. On the same structures and one k-point, VASP differed from our DFT code by a mean 0.7% in both 173 reaction energies (0.01 eV) and 100 removal energies (0.03 eV).", "doubts": ["Some of these results are doubtful; see the notes after them."], "lowest_structure_in_r²SCAN+rVV10": "The added atoms lie on the surface, and break none of its back bonds.", "reaction_energies_eV (negative is downhill)": [{"reaction": "1/2 Cl₂(g) → Cl(surface)", "mean_from_the_starting_surface": {"r²SCAN+rVV10": -1.68, "RPBE": -0.89, "rev-vdW-DF2": -1.45}, "methods_on_its_sign": "they agree"}, {"reaction": "Cl(g) → Cl(surface)", "mean_from_the_starting_surface": {"r²SCAN+rVV10": -2.99, "RPBE": -2.18, "rev-vdW-DF2": -2.86}, "methods_on_its_sign": "they agree"}, {"reaction": "HCl(g) → Cl(surface) + 1/2 H₂(g)", "mean_from_the_starting_surface": {"r²SCAN+rVV10": -0.72, "RPBE": 0.02, "rev-vdW-DF2": -0.59}, "methods_on_its_sign": "too near zero to tell"}], "taking_off_an_atom": {"about": "The energy to take one atom of the surface into the gas, alone or with ligands from within 5 Å. PET-MAD-S ranked up to 12 unlike atoms that have enough within that reach, mostly with only their own and the nearest others, and DFT relaxed what the easiest of those left behind. That had no further search, so each value is an upper bound on its reaction's energy in this cell. A lone atom was taken from a modified site. Bonds and moves are net changes, since a like atom can drop into the hole. Only these products were tried.", "from_this_surface": [{"leaves_as": "Pt(g)", "its_unpaired_electrons_in_r²SCAN+rVV10": 2, "energy_eV": {"r²SCAN+rVV10": 6.89, "RPBE": 5.29, "rev-vdW-DF2": 6.56}, "methods_on_the_sign": "they agree", "bonds_cut": {"Pt–Pt": 9, "Pt–Cl": 1}, "atoms_tried": 1, "largest_move_of_the_rest_Å": 0.18, "doubts": ["Some of these results are doubtful; see the notes after them."], "notes_on_the_results": {"doubts": ["It's magnetic in r²SCAN+rVV10 (6.3 μB over all atoms) but hardly or not at all in RPBE, so that may be r²SCAN's known excess of magnetism."]}}], "from_the_starting_surface": [{"leaves_as": "Pt(g)", "its_unpaired_electrons_in_r²SCAN+rVV10": 2, "energy_eV": {"r²SCAN+rVV10": 7.4, "RPBE": 5.82, "rev-vdW-DF2": 7.03}, "methods_on_the_sign": "they agree", "bonds_cut": {"Pt–Pt": 9}, "atoms_tried": 1, "largest_move_of_the_rest_Å": 0.11, "doubts": ["Some of these results are doubtful; see the notes after them."], "notes_on_the_results": {"doubts": ["It's magnetic in r²SCAN+rVV10 (11.0 μB over all atoms) but hardly or not at all in RPBE, so that may be r²SCAN's known excess of magnetism."]}}]}, "the_modified_layer": {"about": "All in r²SCAN+rVV10, as means over each group. For the surface's own atoms, two numbers are the values before and after the modification. Bonds are judged by distance. A back bond joins two of the starting surface's atoms, other than H and terminal groups, and counts as broken once it's 25% longer or another atom has gone into it. ICOHP (more negative for a stronger covalent bond, and not a bond energy) and the bond order ICOBI come from our DFT code's own, still provisional projection, and compare only between bonds of the same elements. Bader's charges are left out where their basins are in doubt. Löwdin's depend on the projection, and show only trends.", "added_atoms": [{"atoms": "1 Cl, bonded to 3 Pt, in an fcc hollow", "height_over_those_Å": 1.78, "Bader_charge_e": -0.31, "Löwdin_charge_e": -0.2, "Cl–Pt": {"length_Å": 2.465, "ICOHP_eV": -1.69, "ICOBI": 0.24}}], "lowest_and_highest_added_atom_over_the_starting_top_Å": [1.78, 1.78], "mean_distance_to_the_nearest_like_added_atom_Å": {"Cl": 9.61}, "the_surface's_atoms": [{"atoms": "3 Pt, bonded to 1 Cl of the added atoms", "rise_Å": 0.01, "Bader_charge_e": [-0.05, 0.06], "change_of_Löwdin_charge_e": 0.1, "size_of_the_Hirshfeld_moment_μB": [0.18, 0.09], "back_bonds_an_atom": {"before": 9.0, "kept": 9.0}, "kept_back_bonds": {"to": "Pt", "length_Å": [2.782, 2.813], "ICOHP_eV": [-1.08, -1.0], "ICOBI": [0.184, 0.166]}}], "broken_back_bonds_in_the_cell": 0, "the_cell's_net_and_summed_absolute_moments_μB": {"before": [14.55, 14.5], "after": [11.32, 11.3]}}, "levels_eV": {"work_function_before_and_after": {"r²SCAN+rVV10": [5.79, 5.61], "RPBE": [5.5, 5.32], "rev-vdW-DF2": [5.93, 5.71]}, "its_change": {"r²SCAN+rVV10": -0.18, "RPBE": -0.18, "rev-vdW-DF2": -0.22}}, "other_structures": {"others_that_r²SCAN+rVV10_relaxed_to_within_0.01_to_0.2_eV_a_cell": 0, "some_with_other_sites_or_bonds (which needn't be the next lowest)": [{"r²SCAN+rVV10_energy_above_this_one_eV_a_cell": 0.21, "added_atoms": "1 Cl bonded to 1 Pt. Broken bonds of the surface's own: 0."}]}, "structure": {"about": "Relaxed in r²SCAN+rVV10, in Cartesian Å, and without its 36 deepest atoms.", "cell": [[9.615, 0.0, 0.0], [-4.807, 8.327, 0.0], [0.0, 0.0, 29.0]], "added": ["Cl -0.01 8.32 12.83"], "others": ["Pt -0.78 1.40 11.07", "Pt 4.00 4.19 11.07", "Pt 1.56 2.79 11.07", "Pt 4.03 6.91 11.07", "Pt 6.37 5.52 11.07", "Pt -0.81 4.12 11.07", "Pt 3.95 1.47 11.06", "Pt 1.70 8.32 11.06", "Pt -0.86 6.84 11.05", "Pt 6.42 2.79 11.03", "Pt -3.24 8.32 11.03", "Pt 1.61 5.52 11.03", "Pt 3.21 2.75 8.80", "Pt 3.18 8.32 8.80", "Pt -1.59 5.57 8.80", "Pt -1.60 8.32 8.76", "Pt 0.80 6.94 8.76", "Pt 5.60 1.38 8.76", "Pt 0.79 1.38 8.75", "Pt 8.01 2.78 8.75", "Pt 3.20 5.54 8.75", "Pt 5.60 6.94 8.75", "Pt 5.61 4.16 8.75", "Pt 0.80 4.15 8.75"]}, "second_search": {"method": "A random sample of series was searched again, twice as hard and from another seed, with the same DFT. The rest of this record is the first search's.", "lowest_structure_in_r²SCAN+rVV10": "The added atoms lie on the surface, and break none of its back bonds.", "mean_energy_of 1/2 Cl₂(g) → Cl(surface), eV": {"r²SCAN+rVV10": -1.68, "RPBE": -0.89, "rev-vdW-DF2": -1.45}, "change_of_the_work_function_eV": {"r²SCAN+rVV10": -0.18, "RPBE": -0.18, "rev-vdW-DF2": -0.22}}, "notes_on_the_results": {"doubts": ["It's magnetic in r²SCAN+rVV10 (11.3 μB over all atoms) but hardly or not at all in RPBE, so that may be r²SCAN's known excess of magnetism.", "Of the starting surface: It's magnetic in r²SCAN+rVV10 (14.5 μB over all atoms) but hardly or not at all in RPBE, so that may be r²SCAN's known excess of magnetism."]}, "run_times": ["r²SCAN+rVV10 relaxation of the starting surface in our DFT code, with other functionals' single points (60 atoms): 2,117 s on 16 vCPUs (AMD EPYC).", "r²SCAN+rVV10 relaxations of a gas in our DFT code, with other functionals' single points, 5 runs (1 to 2 atoms): 29 to 1,195 s each on 8 vCPUs (AMD EPYC).", "relaxations with the treatment undone, on the learned potential PET-MAD-S (1.6): 30 s on 32 vCPUs (AMD EPYC).", "r²SCAN+rVV10 relaxations of the surfaces that products leave behind, in our DFT code, with other functionals' single points, 2 runs (59 to 60 atoms): 1,080 to 1,170 s each on 32 vCPUs (AMD EPYC).", "basin hopping on the learned potentials PET-MAD-XS and PET-MAD-S (1.6), 4 runs (61 atoms): 797 to 1,175 s each on 16 vCPUs (AMD EPYC, Intel Xeon).", "r²SCAN+rVV10 relaxations of a coverage's candidates in our DFT code, with other functionals' single points, 2 runs (61 atoms): 2,762 to 3,772 s each on 32 vCPUs (AMD EPYC).", "relaxations with a learned potential, and not DFT (61 atoms): 1 s on one shared H100."]}